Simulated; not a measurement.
{"material": "A monolayer of CuLaP₂S₆, of CuInP₂S₆'s type", "series": ["Monolayers of CuInP₂S₆'s type, with X, La and S: the element X changes", "Monolayers of CuInP₂S₆'s type, with Cu, X and S: the element X changes", "Monolayers of CuInP₂S₆'s type, with Cu, La and X: the element X changes"], "method": "Plane-wave PAW DFT in VASP, with static nuclei and a dipole correction, for a free-standing layer. It's relaxed in r²SCAN+rVV10 at 600 eV and 6×6 k-points, and everything is relaxed again in each of r²SCAN, PBEsol and LDA. The polar form's lattice is relaxed. HSE06 gives single points on the r²SCAN+rVV10 structures, at 450 eV and 3×3 k-points. Levels are generalised Kohn–Sham ones, on the mesh and the lines of symmetry, or for HSE06 on its mesh and at the main method's edges and valleys. Spin–orbit coupling is left out unless it's named, and starts with spin were tried in r²SCAN+rVV10. The layer's type of structure is assumed, and it may never have been made in that form. The polar form is tested by shaking it and relaxing it again without symmetry, in one cell. A reversal is the same in every cell, on the polar form's lattice. Its path is a climbing-image elastic band without symmetry, by way of the lowest of several forms that lie midway between the polarities. Any other of those that lies under that band's top gets a band too, and the lowest top, to within 1%, is the barrier. It's tested for a lower way beside it, by its curvatures or, if it's a midway form, by a shake. HSE06's barrier is only the highest of its energies at the summits and wells of r²SCAN+rVV10's path, and not its own saddle's. Real layers switch by nuclei and moving walls, so the barrier gives no coercive field or Curie temperature. The FFT grids are set by hand, so that compared runs share them, and VASP warns wherever one is under its accurate size.", "definitions": "The cell is hexagonal, with 10 atoms. The polar shift is the height of the mobile ion (Cu or Ag) over the middle of the chalcogens' two planes. The potential's step is the electrostatic potential in the vacuum above less that below, and so is positive where the dipole points up. An electron's vacuum level is that much higher below than above. The polarisation is the dipole per area, which is ε₀ times the step. The barrier is the top of the path over the polar form, with that form's lattice held.", "known_errors": ["Against measurements, r²SCAN+rVV10's mean absolute error, as a share of their mean, is 0.4% for lattice constants (16 values; 8% in changes between like cases, with 15 of 16 the right way; mark met); 21% for polar displacements in the types of NbOI₂ and CuInP₂S₆ (8 values, mostly too low; 33% in changes between like cases, with 5 of 5 the right way; mark missed); 5% for the metals' pairing in NbOI₂'s type (3 values, mostly too high; 16% in changes between like cases, with 3 of 3 the right way; mark met); and it's right on whether one cell is polar, antipolar or centred for 17 of 17 compounds (mark met). The marks are our own, and were set beforehand. Nearly all those measurements are of bulk crystals, and some at room temperature. They don't include the lattices of SnS, SnSe, GeS or GeSe, on which the methods differ far more.", "Polarisations and barriers weren't checked against measurements. In an early sample of these monolayers, r²SCAN+rVV10's barriers differ from the RPA's by 4.6% (4 cases, mostly above, and 8% at worst). A barrier depends steeply on the lattice. Repeats with other shakes and four times the search found no lower form, and moved the relaxed barriers by up to 0.2 meV a cell in SnS, GeSe and In₂Se₃, and 2.5 meV (0.9%) in CuInP₂S₆.", "In an early sample, Quantum ESPRESSO differs from VASP by 0.1% (2 cases, mostly below, and 0.8% at worst) in the polarisation, and 3.0% (2 cases, and 47% at worst) in the barrier. Each such percentage is the sum of the differences' sizes over the sum of the values'. A later case can differ by more than the sample's worst.", "Band edges and gaps weren't checked against measurements. These methods' gaps, HSE06's included, are usually under a free layer's quasiparticle gap."], "verdict": {"r²SCAN+rVV10": "The polar form is a local minimum.", "r²SCAN": "The polar form is a local minimum.", "PBEsol": "The polar form is a local minimum.", "LDA": "The polar form is a local minimum.", "methods_agree_on_whether_it_has_a_stable_polar_form": "yes", "lower_forms": "Another form, listed below or met on the path of reversal, lies under it by at least 167 meV a cell in r²SCAN+rVV10, 133 meV a cell in r²SCAN, 223 meV a cell in PBEsol and 252 meV a cell in LDA."}, "form_relaxed_from_a_polar_start": {"r²SCAN+rVV10": {"lattice_A": [6.288], "thickness_A": 3.38, "polar_shift_A": 1.309}, "r²SCAN": {"lattice_A": [6.323], "thickness_A": 3.39, "polar_shift_A": 1.332}, "PBEsol": {"lattice_A": [6.219], "thickness_A": 3.35, "polar_shift_A": 1.277}, "LDA": {"lattice_A": [6.154], "thickness_A": 3.31, "polar_shift_A": 1.279}, "r²SCAN+rVV10_bonds_A": ["La: 3 S at 2.88, 3 S at 3.00", "Cu: 3 S at 2.26"], "polarisation_pC_per_m": {"r²SCAN+rVV10": -0.36, "r²SCAN": 0.19, "PBEsol": -1.18, "LDA": -1.86, "HSE06": -0.41}, "potential's_step_V": {"r²SCAN+rVV10": -0.041, "r²SCAN": 0.022, "PBEsol": -0.134, "LDA": -0.21, "HSE06": -0.046}, "gap_eV": {"r²SCAN+rVV10": 2.258, "r²SCAN": 2.272, "PBEsol": 1.964, "PBEsol with spin–orbit coupling": 1.93, "LDA": 1.968, "HSE06": 3.083}, "valence_and_conduction_edges_against_the_vacuum_above_eV": {"r²SCAN+rVV10": [-6.271, -4.013], "r²SCAN": [-6.27, -3.998], "PBEsol": [-6.103, -4.139], "PBEsol with spin–orbit coupling": [-6.074, -4.145], "LDA": [-6.298, -4.33], "HSE06": [-6.899, -3.816]}, "their_places": {"r²SCAN+rVV10": ["Γ", "K"], "PBEsol with spin–orbit coupling": ["Γ", "K"], "HSE06": ["Γ", "K"]}}, "other_forms'_energies_on_that_lattice_meV_per_cell": {"with no polar shift": {"r²SCAN+rVV10": 264.46, "r²SCAN": 290.37, "PBEsol": 250.55, "LDA": 273.67, "HSE06": 270.34}, "with the mobile ion in the middle plane, moved towards the other metal": {"r²SCAN+rVV10": 251.51, "r²SCAN": 266.88, "PBEsol": 248.62, "LDA": "relaxes to no shift"}, "with the mobile ion in the middle plane, moved towards the phosphorus": {"r²SCAN+rVV10": 228.52, "r²SCAN": 246.11, "PBEsol": 214.4, "LDA": 238.37}, "antipolar, with alternate rows of cells reversed": {"r²SCAN+rVV10": -156.8, "r²SCAN": -132.6, "PBEsol": -223.4, "LDA": -251.5}}, "other_forms'_energies_on_their_own_lattices_meV_per_cell": {"with no polar shift": {"r²SCAN+rVV10": 264.09, "r²SCAN": 290.21, "PBEsol": 249.03, "LDA": 271.82}}, "reversal_with_the_lattice_held": {"barrier_meV_per_cell": {"r²SCAN+rVV10": 229.06, "r²SCAN": 246.26, "PBEsol": 214.4, "LDA": 238.37, "HSE06": 269.02}, "methods_agree_that_the_top_is_above_the_polar_form": "yes", "route": {"r²SCAN+rVV10": "By the form with the mobile ion in the middle plane, moved towards the phosphorus, with a top on each side of that.", "r²SCAN": "By the form with the mobile ion in the middle plane, moved towards the phosphorus, which is its top to within 0.5 meV.", "PBEsol": "By the form with the mobile ion in the middle plane, moved towards the phosphorus, which is its top to within 0.5 meV.", "LDA": "By the form with the mobile ion in the middle plane, moved towards the phosphorus, which is its top to within 0.5 meV."}, "r²SCAN+rVV10_path": {"note": "The second half is the first one's image.", "distance_over_all_atoms_A": [0.0, 0.28, 0.56, 0.84, 1.14, 1.43, 1.7], "energy_meV_per_cell": [0.0, 28.3, 92.4, 166.3, 216.4, 229.1, 228.5], "polar_shift_A": [1.31, 1.08, 0.85, 0.62, 0.38, 0.18, 0.0], "potential's_step_V": [-0.04, 0.0, 0.0, -0.02, -0.06, -0.05, 0.0], "bonds_at_the_top_A": ["La: 1 S at 2.87, 1 S at 2.88, 1 S at 2.92, 1 S at 2.95, 2 S at 2.96", "Cu: 1 S at 2.34, 1 S at 2.41, 1 S at 2.43, 1 S at 2.63, 1 S at 2.89, 1 S at 3.11"], "largest_force_left_at_the_top_eV_per_A": 0.119}}, "other_forms_in_larger_cells": {"search": "The learned potential PET-MAD relaxed 96 shaken starts in cells of 1×1, 2×1 and 1×2, on the polar form's lattice. r²SCAN+rVV10 then roughly relaxed its lowest other forms, which can lead back to one that is listed above.", "r²SCAN+rVV10": [{"cell": "1×2", "energy_over_the_polar_form_meV_per_cell": -157.0, "space_group_within_0.1_A": "P2_1", "size_of_its_step_V": 0.0, "thickness_A": 4.74}, {"cell": "2×1", "energy_over_the_polar_form_meV_per_cell": -167.0, "space_group_within_0.1_A": "P1", "size_of_its_step_V": 0.02, "thickness_A": 4.2}]}, "r²SCAN+rVV10_structure_relaxed_from_a_polar_start": {"cell_A": [[5.4457, -3.1441, 0.0], [5.4457, 3.1441, 0.0], [0.0, 0.0, 18.0]], "fractional_positions": {"Cu": "0.3333 0.3333 0.5726", "La": "0.6667 0.6667 0.4751", "P": "0.0000 0.0000 0.5593; 0.0000 0.0000 0.4342", "S": "0.9863 0.3185 0.5938; 0.6586 0.2585 0.4059; 0.6952 0.9863 0.5938; 0.0829 0.6586 0.4059; 0.3185 0.6952 0.5938; 0.2585 0.0829 0.4059"}}, "run_times": ["r²SCAN+rVV10 relaxation in VASP, 8 runs (10 atoms): 377 to 1,965 s each on 16 vCPUs (AMD EPYC, Intel Xeon).", "r²SCAN+rVV10 single point and bands in VASP (10 atoms): 726 s on 32 vCPUs (AMD EPYC).", "r²SCAN+rVV10 relaxation in VASP, 14 runs (10 to 20 atoms): 483 to 4,033 s each on 32 vCPUs (AMD EPYC, Intel Xeon).", "r²SCAN+rVV10 elastic band in VASP, 3 runs (10 atoms): 940 to 2,581 s each on 32 vCPUs (AMD EPYC, Intel Xeon).", "r²SCAN relaxation in VASP, 7 runs (10 atoms): 219 to 1,839 s each on 16 vCPUs (AMD EPYC, Intel Xeon).", "r²SCAN single point and bands in VASP (10 atoms): 559 s on 32 vCPUs (AMD EPYC).", "r²SCAN relaxation in VASP, 7 runs (10 to 20 atoms): 392 to 2,959 s each on 32 vCPUs (AMD EPYC, Intel Xeon).", "r²SCAN elastic band in VASP, 2 runs (10 atoms): 2,055 to 2,336 s each on 32 vCPUs (AMD EPYC, Intel Xeon).", "PBEsol relaxation in VASP, 3 runs (10 atoms): 359 to 1,442 s each on 8 vCPUs (AMD EPYC, Intel Xeon).", "PBEsol single point and bands in VASP (10 atoms): 390 s on 16 vCPUs (Intel Xeon).", "PBEsol single point and bands with spin–orbit coupling in VASP (10 atoms): 692 s on 32 vCPUs (AMD EPYC).", "PBEsol relaxation in VASP, 4 runs (10 atoms): 813 to 1,338 s each on 16 vCPUs (AMD EPYC).", "PBEsol elastic band in VASP (10 atoms): 1,198 s on 32 vCPUs (AMD EPYC).", "PBEsol relaxation in VASP, 4 runs (20 atoms): 176 to 1,946 s each on 32 vCPUs (AMD EPYC, Intel Xeon).", "LDA relaxation in VASP, 3 runs (10 atoms): 300 to 1,203 s each on 8 vCPUs (AMD EPYC, Intel Xeon).", "LDA single point and bands in VASP (10 atoms): 486 s on 16 vCPUs (AMD EPYC).", "LDA relaxation in VASP, 4 runs (10 atoms): 885 to 1,567 s each on 16 vCPUs (AMD EPYC, Intel Xeon).", "LDA elastic band in VASP, 2 runs (10 atoms): 299 to 1,858 s each on 32 vCPUs (AMD EPYC, Intel Xeon).", "LDA relaxation in VASP, 3 runs (20 atoms): 158 to 1,936 s each on 32 vCPUs (AMD EPYC).", "HSE06 single point in VASP, 4 runs (10 atoms): 282 to 491 s each on 32 vCPUs (AMD EPYC, Intel Xeon).", "r²SCAN+rVV10 single points with spin in VASP (10 atoms): 552 s on 32 vCPUs (AMD EPYC).", "r²SCAN+rVV10 single points with spin in VASP (10 atoms): 354 s on 16 vCPUs (AMD EPYC).", "a search for other forms with the learned potential PET-MAD (20 atoms): 226 s on 16 vCPUs (AMD EPYC).", "r²SCAN+rVV10 single points in VASP, 2 runs (20 atoms): 447 to 490 s each on 32 vCPUs (AMD EPYC, Intel Xeon)."]}